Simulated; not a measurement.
{"formula": "C24H26CuO4", "space_group": "P-1", "property": "orbital make-up of the electronic states", "method": {"name": "r²SCAN+rVV10, with Löwdin's projections of the states", "program": "our DFT code", "known_error": "In our tests on 61 crystals, our DFT code and VASP agreed within 0.05 eV on a centre and 1 point on a share nine times in ten, but another choice of orbitals often changes a share by 10 to 60% of itself, and typically moves a centre by 0.1 eV, or by 0.3 for an early metal's d and 0.7 for a metal's p."}, "notes": ["Our DFT code projects the states on free atoms' orbitals, made orthogonal by Löwdin's method, and our own script averages over energy, so counts and shares are approximate.", "A shell's centre is the mean energy of the middle 80% of its filled states, over all its element's atoms, and its marks are the means around their 10% and 90% points. Its count includes its share of the bonds, so a formally empty shell has one too.", "What a shell has below the lowest energy that is counted, as in the 2s bands of N, O and F, is left out, so its count can be short.", "Energies are from the valence-band top, and states are counted down to −12 eV. A shell may have gaps between its marks, so its centre is a mean and needn't be a level. Weight in a distant band can pull a mark far out, and the centre too.", "The shares of the highest filled and the lowest empty state are means over any states that are degenerate with them. Those within 0.3 eV can differ, since a flatter band nearby can outweigh that state.", "The rest of the states lies in shells that aren't named, such as most elements' outer s, or in no orbital, as between the atoms. Most metals' empty p shells aren't projected on, so their neighbours' counts and shares take in part of that weight.", "The remaining notes are on the crystal's structure and ground state.", "r²SCAN binds monovalent Cu in oxides too weakly against divalent Cu and the metal, by about 0.1 eV for each Cu atom in our test against measurement. So it makes Cu₂O unstable against CuO and Cu, though the real one is stable.", "Without a U, the gap in r²SCAN+rVV10 of a compound with moments on an open d shell can be several times too narrow.", "r²SCAN+rVV10 can choose the wrong magnetic order, or give one to a crystal that really has none."], "caution": "The crystal's structure or ground state is in some doubt; see the notes after the results.", "structure": {"cell": {"a": 4.783, "b": 9.755, "c": 11.566, "alpha": 112.25, "beta": 99.4, "gamma": 97.11}, "sites": [["Cu", "1a", 0, 0, 0], ["H", "2i", 0.0433, 0.2993, 0.2823], ["H", "2i", 0.0578, 0.3338, 0.1467], ["H", "2i", 0.0948, 0.8486, 0.2957], ["H", "2i", 0.1663, 0.5871, 0.1925], ["H", "2i", 0.1251, 0.9376, 0.7136], ["H", "2i", 0.22, 0.092, 0.5469], ["H", "2i", 0.1744, 0.7241, 0.0561], ["H", "2i", 0.2068, 0.7715, 0.6081], ["H", "2i", 0.3073, 0.5656, 0.9666], ["H", "2i", 0.4053, 0.5588, 0.6095], ["H", "2i", 0.4645, 0.2967, 0.5002], ["H", "2i", 0.4394, 0.9492, 0.6517], ["H", "2i", 0.48, 0.3013, 0.8806], ["C", "2i", 0.0109, 0.2393, 0.6807], ["C", "2i", 0.0263, 0.6128, 0.2595], ["C", "2i", 0.0786, 0.6651, 0.786], ["C", "2i", 0.1136, 0.5042, 0.7163], ["C", "2i", 0.1877, 0.2064, 0.5937], ["C", "2i", 0.2898, 0.4693, 0.6283], ["C", "2i", 0.3248, 0.3218, 0.5671], ["C", "2i", 0.3034, 0.8817, 0.6857], ["C", "2i", 0.3647, 0.7761, 0.8549], ["C", "2i", 0.3709, 0.685, 0.0321], ["C", "2i", 0.4869, 0.222, 0.0282], ["C", "2i", 0.48, 0.8723, 0.8015], ["O", "2i", 0.2366, 0.1434, 0.9638], ["O", "2i", 0.2726, 0.0385, 0.1538]], "relaxed_in": "r²SCAN+rVV10", "starting_structure": "a measured one from the Crystallography Open Database"}, "values": {"filled_shells": {"Cu 3d": {"electrons_per_atom": 9.2, "centre_eV": -2.44, "lower_mark_eV": -5.0, "upper_mark_eV": -1.2}, "H 1s": {"electrons_per_atom": 0.7, "centre_eV": -5.73, "lower_mark_eV": -9.4, "upper_mark_eV": -3.5}, "C 2p": {"electrons_per_atom": 2.8, "centre_eV": -5.19, "lower_mark_eV": -9.1, "upper_mark_eV": -1.6}, "O 2p": {"electrons_per_atom": 4.7, "centre_eV": -4.62, "lower_mark_eV": -8.5, "upper_mark_eV": -1.1}}, "shares_within_0.3_eV_of_the_valence_band_top_percent": {"O 2p": 49, "Cu 3d": 26, "C 2p": 20, "H 1s": 1, "the rest": 4}, "shares_within_0.3_eV_of_the_conduction_band_bottom_percent": {"Cu 3d": 57, "O 2p": 31, "C 2p": 6, "H 1s": 1, "the rest": 6}, "shares_of_the_highest_filled_state_percent": {"O 2p": 53, "Cu 3d": 29, "C 2p": 13, "H 1s": 1, "the rest": 4}, "shares_of_the_lowest_empty_state_percent": {"Cu 3d": 57, "O 2p": 31, "C 2p": 5, "H 1s": 1, "the rest": 6}, "other_spins_edge_below_the_valence_band_top_eV": 0.27, "other_spins_edge_above_the_conduction_band_bottom_eV": 0.9, "top_and_bottom_have_opposite_spins": true}, "ground_state": {"method": "r²SCAN+rVV10", "program": "our DFT code", "energy_above_hull_meV_per_atom": 160, "magnetic_order": "ferromagnetic", "kind_of_order_is_decided_in_this_method": false}, "notes_on_the_results": {"notes": ["The remaining notes are on the crystal's structure and ground state.", "Its volume ends 8% smaller than in the measured structure from which it began. The calculation leaves out thermal and zero-point expansion.", "The magnetic order is undecided, since the lowest states are too close to rank with confidence."]}, "run_times": {"this_property": ["Our DFT code, r²SCAN+rVV10 single point with density of states (55 atoms, 54 k-points, 504-point k-mesh for the density of states, spin-polarised): 5.3 min on 16 vCPUs (AMD EPYC)."]}}